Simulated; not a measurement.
{"formula": "YRuGa5", "space_group": "P4/mmm", "property": "Bader charges", "method": {"name": "r²SCAN, with Bader's analysis of the density", "program": "our DFT code", "known_error": "In our tests on over 100 crystals, our DFT code's and VASP's mean charges of an element differed by 0.01 e in the median, and by about 0.3 e at most, in perchlorates, where our DFT code's match a calculation with all the electrons."}, "notes": ["Sites are numbered by element in the order of the structure's list, and are given only where an element's atoms differ by 0.05 e or more.", "A Bader charge is not an oxidation state: in a salt it's usually smaller, and in an alloy it also counts how the atoms share the space.", "Our own script averages the atoms' charges, and gives any maximum of the density on a bond between two like atoms of a non-metal or metalloid to those atoms.", "Electrons between the atoms, as in an electride, count as an atom's unless the density has a maximum there."], "values": {"mean_charges_e": {"Y": 1.52, "Ru": -0.98, "Ga": -0.11}, "charges_of_unlike_sites_e": {"Ga1": -0.59, "Ga2": 0.01}, "mean_basin_volumes_Å3": {"Y": 15.0, "Ru": 19.6, "Ga": 18.3}}, "structure": {"cell": {"a": 4.287, "c": 6.862}, "sites": [["Y", "1a", 0, 0, 0], ["Ru", "1b", 0, 0, 0.5], ["Ga", "1c", 0.5, 0.5, 0], ["Ga", "4i", 0, 0.5, 0.3067]], "relaxed_in": "r²SCAN", "starting_structure": "a calculated one from the Alexandria database"}, "ground_state": {"method": "r²SCAN", "program": "our DFT code", "energy_above_hull_meV_per_atom": 41, "magnetic_order": "none"}, "run_times": {"this_property": ["Our DFT code, r²SCAN single point with Bader charges (7 atoms, 640 k-points): 24 s on 4 vCPUs (AMD EPYC)."]}}